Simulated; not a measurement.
{"formula": "Pb7SeBr12", "space_group": "R-3", "property": "relaxed structure and formation energy", "method": {"name": "r²SCAN+rVV10", "program": "dft"}, "notes": ["A learned potential took the relaxation's first steps, and DFT finished it. No distortion of lower symmetry was looked for, except any that an order of spins or orbitals brings, so the crystal may be unstable against one.", "The values with spin–orbit coupling rest on a further run, with no atom moved. All the others leave it out. In our tests on four compounds of Pb, formation energies lay 0.12 eV per atom below measured enthalpies on average without the coupling, and 0.03 below with it.", "The hull is built from a list of measured and predicted phases of these elements, in the same method. Most of those were relaxed by a learned potential and then loosely by DFT, which in a few left the potential's cell as it was.", "Without spin–orbit coupling, which lowers free atoms of Tl, Pb, Bi and Po, the cohesive energy is too high.", "A label such as Pb1 counts that element's sites, in the structure's order.", "The formation energy is relative to fcc Pb, trigonal Se and solid Br₂.", "Our list of phases has no other structure of this formula, so none was compared.", "Without spin–orbit coupling, the gap in r²SCAN+rVV10 of a halide of Tl or Pb is typically about 10% too narrow.", "With spin–orbit coupling a gap in r²SCAN+rVV10 is usually too narrow, so it needn't be nearer the real one than the gap without."], "structure": {"cell": {"a": 15.43, "c": 10.648}, "sites": [["Pb", "3a", 0, 0, 0], ["Pb", "18f", 0.0489, 0.1813, 0.3311], ["Se", "3b", 0, 0, 0.5], ["Br", "18f", 0.0294, 0.5921, 0.1602], ["Br", "18f", 0.0463, 0.1776, 0.8328]], "relaxed_in": "r²SCAN+rVV10", "before_relaxation": {"source": "a calculated one from the Alexandria database", "space_group": "R-3", "cell": {"a": 15.834, "c": 10.93}, "sites": [["Pb", "3a", 0, 0, 0], ["Pb", "18f", 0.0458, 0.1804, 0.3342], ["Se", "3b", 0, 0, 0.5], ["Br", "18f", 0.0305, 0.5871, 0.1558], ["Br", "18f", 0.0402, 0.1693, 0.8278]]}}, "values": {"formation_energy_eV_per_atom": -0.958, "energy_above_hull_meV_per_atom": 58, "cohesive_energy_eV_per_atom": 3.07, "band_gap_eV": 2.46, "gap_is_direct": true, "least_direct_gap_eV": 2.46, "density_g_per_cm3": 5.65, "volume_Å3_per_atom": 36.59, "magnetic_order": "none", "formation_energy_with_spin_orbit_eV_per_atom": -0.863, "band_gap_with_spin_orbit_eV": 1.85, "least_direct_gap_with_spin_orbit_eV": 1.85, "dimensions_of_bonding": 3, "is_polar": false, "nearest_neighbours_Å": {"Pb–Br": 3.0, "Pb–Se": 3.09}, "neighbours": {"Pb1": "6 Br at 3.04 Å [PbBr₆ octahedron]", "Pb2": "5 Br at 3.00 to 3.05 Å and 1 Se at 3.09 Å [PbBr₅Se octahedron]", "Se": "6 Pb at 3.09 Å", "Br1": "3 Pb (1 at 3.00 and 2 at 3.01 Å)", "Br2": "3 Pb (1 at 3.02, 1 at 3.04 and 1 at 3.05 Å)"}, "lowest_mixture_of_other_formulas": [{"formula": "PbBr2", "space_group": "Pnma", "share_of_atoms": 0.9, "formation_energy_eV_per_atom": -1.055, "structure_is_from": "the Materials Project"}, {"formula": "PbSe", "space_group": "Fm-3m", "share_of_atoms": 0.1, "formation_energy_eV_per_atom": -0.669, "structure_is_from": "the Materials Project"}], "energy_above_that_mixture_meV_per_atom": 58}, "notes_on_the_results": {"notes": ["Through its 6 Br, Pb1 shares edges with 6 Pb. Through its 1 Se and 5 Br, Pb2 shares edges with 6 Pb, and corners with 3 Pb (Pb–Br/Se–Pb 176 to 180°).", "No moments survive from a start with parallel spins.", "The band gap is direct, at the zone-boundary point k = (0, 1, 0.5). Here k is in the reciprocal axes of the conventional cell."], "on_the_method": {"known_error": "On compounds with a large volume per atom in our tests, it missed measured formation enthalpies by 0.06 eV per atom and volumes by 1.7% on average. Its competing phases and elements may have used any of our builds. Put on one zero, their energies agreed within 0.13 meV per atom in nine of ten, but about one magnetic run in fifty ended in another state."}}, "run_times": {"relaxation_and_ground_state": ["The learned potential PET-MAD, first guess at the structure, which DFT may not use (20 atoms): 13 s on 4 vCPUs (Intel Xeon).", "r²SCAN+rVV10 single point, 2 runs (20 atoms): 30 s (3×3×3 k-mesh, spin-polarised) and 44 s (2×2×2 k-mesh) on 4 vCPUs.", "r²SCAN+rVV10 relaxation, 2 runs (20 atoms): 17 s (4×4×4 k-mesh, 2 steps) and 56 s (3×3×3 k-mesh, 9 steps) on 4 vCPUs.", "r²SCAN+rVV10 single point with band energies, 2 runs (20 atoms, 3×3×3 k-mesh): 53 s (bands at 39 k-points) and 59 s (bands at 22 k-points) on 4 vCPUs (Intel Xeon).", "r²SCAN+rVV10+SOC single point with band energies (20 atoms, 2×2×2 k-mesh, bands at 8 k-points): 52 s on 4 vCPUs (Intel Xeon 6975P-C).", "r²SCAN+rVV10+SOC single point with band energies (20 atoms, 2×2×2 k-mesh, with a search for the band edges over many further k-points): 18 s on 16 vCPUs (AMD EPYC).", "Together these used 26 vCPU-minutes."]}}